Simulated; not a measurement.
{"material": "amorphous Mg₀.₇Y₀.₃O₀.₈₄N₀.₂₁ on 4H-SiC", "family": "amorphous insulators on GaN and silicon carbide", "design": {"channel": "4H-SiC", "host": "Mg", "guest": "Y", "share": 0.3, "nitrogen": 0.2}, "what": "one periodic stack of amorphous Mg₀.₇Y₀.₃O₀.₈₄N₀.₂₁ and 4H-SiC(0001), with two interfaces", "formula": "Mg40Y17C120H24N15O55Si120", "method": "Quenched from the melt with the learned potential PET-MAD, and partly relaxed in r²SCAN with the channel's inner planes held. The barriers use this stack's line-up, HSE06 edges for the channel, and dielectric-dependent PBE0 edges for the vibrating glass. The channel is two mirrored halves, whose backs are capped with hydrogen and face each other across a gap.", "check_against_measurements": {"summary": "Barriers for holes were compared with 18 photoemission values from three groups, mostly of simple oxides on GaN. A change of insulator within one group's values was 0.63 eV off, against 1.03 eV for predicting no change, but among the metal oxides alone it was hardly better than predicting no change. Barriers for electrons failed the same check (1.6 eV off, no better than no change), and oxynitrides, the interface's own dipole and the other properties are unchecked.", "properties": {"barrier for holes": {"bar": "missed, with an error in a change of 0.63 eV, where 0.5 was allowed and predicting no change gives 1.03", "least_change_taken_as_resolved": "0.65 eV"}}, "failed": {"barrier for electrons": "an error in a change of 1.63 eV, against a bar of 0.50 and 1.60 for predicting no change"}}, "known_limit": "Against 12 measured cases on GaN and SiC, ten of this method's conduction edges were within about 0.8 eV, as often high as low. MgO's was about 3 eV too low, and that of an oxide of Al and Ti 1.5 eV too high. So a change in the barrier for electrons between insulators was no better than predicting none.", "caveats": ["By our own rule, a cell is partly crystallised if its cations' strongest Bragg peak is over half a perfect crystal's. Glassy ones have 0.15 to 0.4 of it, and some lie between.", "The hybrid's gaps of these glasses can miss those of real films by about 2 eV either way. Silica's is 9.9 eV against a measured 8.9 (Afanas'ev and Stesmans, 2000), and MgO's barriers on GaN are 2.3 eV for holes and 0.1 for electrons, against a measured 1.2 and 2.8 (Supardan and colleagues, 2019)."], "why_null": "On GaN, this method put the conduction edge about 3 eV too low for MgO, and 1.5 eV too high for an oxide of Al and Ti, so it gives no barrier for electrons for insulators like those.", "quench_ps": 13.8, "partly_crystallised": false, "strongest_bragg_peak_of_the_cations": 0.282, "barriers_ev": {"electrons": null, "holes": 1.302}, "r2scan_gap_at_one_k_point_ev": 1.79, "largest_force_left_ev_angstrom": 0.109, "structure_from_learned_potential": {"lattice_angstrom": [[9.228, 5.328, 0.0], [-9.228, 5.328, 0.0], [0.0, 0.0, 46.72]], "sites_fractional": [["Si", 0.001, 0.5042, 0.5859], ["Si", 0.1693, 0.8382, 0.5846], ["Si", 0.0028, 0.0027, 0.5846], ["Si", 0.1659, 0.3356, 0.5868], ["Si", 0.3345, 0.6686, 0.5869], ["Si", 0.3341, 0.1698, 0.586], ["Si", 0.5047, 0.5072, 0.5899], ["Si", 0.6711, 0.8402, 0.5878], ["Si", 0.5003, 0.0029, 0.5872], ["Si", 0.667, 0.3377, 0.5864], ["Si", 0.8369, 0.6723, 0.5869], ["Si", 0.8324, 0.1732, 0.5896], ["C", 0.1689, 0.6697, 0.5728], ["C", 0.3364, 0.0048, 0.5725], ["C", 0.1687, 0.1704, 0.5727], ["C", 0.3354, 0.502, 0.5743], ["C", 0.5024, 0.8365, 0.5741], ["C", 0.5007, 0.3383, 0.574], ["C", 0.6692, 0.6721, 0.5741], ["C", 0.8353, 0.0061, 0.5739], ["C", 0.6668, 0.1702, 0.5738], ["C", 0.8334, 0.5037, 0.5732], ["C", 0.001, 0.8355, 0.5721], ["C", 0.9998, 0.336, 0.5736], ["Si", 0.1671, 0.6667, 0.5325], ["Si", 0.3344, 0.0012, 0.5324], ["Si", 0.1672, 0.1675, 0.5324], ["Si", 0.3339, 0.5003, 0.5333], ["Si", 0.5006, 0.8338, 0.5331], ["Si", 0.5001, 0.3345, 0.5331], ["Si", 0.6667, 0.6675, 0.5333], ["Si", 0.8331, 0.0012, 0.5331], ["Si", 0.6669, 0.1673, 0.5332], ["Si", 0.833, 0.5005, 0.5327], ["Si", 0.9995, 0.8332, 0.5321], ["Si", 0.9996, 0.3333, 0.5331], ["C", 0.1667, 0.5, 0.5193], ["C", 0.3333, 0.8333, 0.5193], ["C", 0.1667, 1.0, 0.5193], ["C", 0.3333, 0.3333, 0.5193], ["C", 0.5, 0.6667, 0.5193], ["C", 0.5, 0.1667, 0.5193], ["C", 0.6667, 0.5, 0.5193], ["C", 0.8333, 0.8333, 0.5193], ["C", 0.6667, 1.0, 0.5193], ["C", 0.8333, 0.3333, 0.5193], ["C", 0.0, 0.6667, 0.5193], ["C", 0.0, 0.1667, 0.5193], ["Si", 0.1667, 0.5, 0.4788], ["Si", 0.3333, 0.8333, 0.4788], ["Si", 0.1667, 1.0, 0.4788], ["Si", 0.3333, 0.3333, 0.4788], ["Si", 0.5, 0.6667, 0.4788], ["Si", 0.5, 0.1667, 0.4788], ["Si", 0.6667, 0.5, 0.4788], ["Si", 0.8333, 0.8333, 0.4788], ["Si", 0.6667, 1.0, 0.4788], ["Si", 0.8333, 0.3333, 0.4788], ["Si", 0.0, 0.6667, 0.4788], ["Si", 0.0, 0.1667, 0.4788], ["C", 0.1667, 0.6667, 0.4653], ["C", 0.3333, 0.0, 0.4653], ["C", 0.1667, 0.1667, 0.4653], ["C", 0.3333, 0.5, 0.4653], ["C", 0.5, 0.8333, 0.4653], ["C", 0.5, 0.3333, 0.4653], ["C", 0.6667, 0.6667, 0.4653], ["C", 0.8333, 0.0, 0.4653], ["C", 0.6667, 0.1667, 0.4653], ["C", 0.8333, 0.5, 0.4653], ["C", 0.0, 0.8333, 0.4653], ["C", 0.0, 0.3333, 0.4653], ["Si", 0.1667, 0.6667, 0.4249], ["Si", 0.3333, 0.0, 0.4249], ["Si", 0.1667, 0.1667, 0.4249], ["Si", 0.3333, 0.5, 0.4249], ["Si", 0.5, 0.8333, 0.4249], ["Si", 0.5, 0.3333, 0.4249], ["Si", 0.6667, 0.6667, 0.4249], ["Si", 0.8333, 0.0, 0.4249], ["Si", 0.6667, 0.1667, 0.4249], ["Si", 0.8333, 0.5, 0.4249], ["Si", 0.0, 0.8333, 0.4249], ["Si", 0.0, 0.3333, 0.4249], ["C", 1.0, 0.5, 0.4115], ["C", 0.1667, 0.8333, 0.4115], ["C", 0.0, 0.0, 0.4115], ["C", 0.1667, 0.3333, 0.4115], ["C", 0.3333, 0.6667, 0.4115], ["C", 0.3333, 0.1667, 0.4115], ["C", 0.5, 0.5, 0.4115], ["C", 0.6667, 0.8333, 0.4115], ["C", 0.5, 1.0, 0.4115], ["C", 0.6667, 0.3333, 0.4115], ["C", 0.8333, 0.6667, 0.4115], ["C", 0.8333, 0.1667, 0.4115], ["Si", 1.0, 0.5, 0.371], ["Si", 0.1667, 0.8333, 0.371], ["Si", 0.0, 0.0, 0.371], ["Si", 0.1667, 0.3333, 0.371], ["Si", 0.3333, 0.6667, 0.371], ["Si", 0.3333, 0.1667, 0.371], ["Si", 0.5, 0.5, 0.371], ["Si", 0.6667, 0.8333, 0.371], ["Si", 0.5, 1.0, 0.371], ["Si", 0.6667, 0.3333, 0.371], ["Si", 0.8333, 0.6667, 0.371], ["Si", 0.8333, 0.1667, 0.371], ["C", 0.1667, 0.6667, 0.3575], ["C", 0.3333, 0.0, 0.3575], ["C", 0.1667, 0.1667, 0.3575], ["C", 0.3333, 0.5, 0.3575], ["C", 0.5, 0.8333, 0.3575], ["C", 0.5, 0.3333, 0.3575], ["C", 0.6667, 0.6667, 0.3575], ["C", 0.8333, 0.0, 0.3575], ["C", 0.6667, 0.1667, 0.3575], ["C", 0.8333, 0.5, 0.3575], ["C", 0.0, 0.8333, 0.3575], ["C", 0.0, 0.3333, 0.3575], ["H", 0.1667, 0.6667, 0.3346], ["H", 0.3333, 0.0, 0.3346], ["H", 0.1667, 0.1667, 0.3346], ["H", 0.3333, 0.5, 0.3346], ["H", 0.5, 0.8333, 0.3346], ["H", 0.5, 0.3333, 0.3346], ["H", 0.6667, 0.6667, 0.3346], ["H", 0.8333, 0.0, 0.3346], ["H", 0.6667, 0.1667, 0.3346], ["H", 0.8333, 0.5, 0.3346], ["H", 0.0, 0.8333, 0.3346], ["H", 0.0, 0.3333, 0.3346], ["Si", 0.0026, 0.4989, 0.9995], ["Si", 0.1594, 0.8314, 0.9985], ["Si", 0.0035, 0.0078, 0.0007], ["Si", 0.1727, 0.3393, 0.0005], ["Si", 0.3366, 0.6776, 0.9973], ["Si", 0.3367, 0.1693, 0.0079], ["Si", 0.5, 0.5072, 0.997], ["Si", 0.6741, 0.8377, 1.0], ["Si", 0.5076, 0.0047, 0.0012], ["Si", 0.6698, 0.3352, 0.9977], ["Si", 0.8329, 0.6617, 0.998], ["Si", 0.8338, 0.1683, 0.9996], ["C", 0.1672, 0.6702, 0.0128], ["C", 0.3329, 0.9986, 0.0125], ["C", 0.1712, 0.1716, 0.0144], ["C", 0.3357, 0.5078, 0.0128], ["C", 0.5049, 0.8371, 0.0133], ["C", 0.5036, 0.3381, 0.0121], ["C", 0.6686, 0.6674, 0.0129], ["C", 0.8364, 0.0046, 0.014], ["C", 0.6697, 0.1719, 0.0136], ["C", 0.8344, 0.4975, 0.013], ["C", 0.9986, 0.8359, 0.0127], ["C", 0.0023, 0.3329, 0.0133], ["Si", 0.1665, 0.6669, 0.0533], ["Si", 0.3326, 0.9984, 0.0544], ["Si", 0.1667, 0.1676, 0.0551], ["Si", 0.3342, 0.5027, 0.0532], ["Si", 0.5009, 0.8331, 0.0536], ["Si", 0.5018, 0.3357, 0.054], ["Si", 0.6668, 0.6668, 0.0531], ["Si", 0.8332, 0.0002, 0.054], ["Si", 0.6681, 0.1682, 0.0539], ["Si", 0.8336, 0.4994, 0.0533], ["Si", 0.9989, 0.8327, 0.0533], ["Si", 0.0003, 0.3336, 0.0537], ["C", 0.1667, 0.5, 0.0672], ["C", 0.3333, 0.8333, 0.0672], ["C", 0.1667, 1.0, 0.0672], ["C", 0.3333, 0.3333, 0.0672], ["C", 0.5, 0.6667, 0.0672], ["C", 0.5, 0.1667, 0.0672], ["C", 0.6667, 0.5, 0.0672], ["C", 0.8333, 0.8333, 0.0672], ["C", 0.6667, 1.0, 0.0672], ["C", 0.8333, 0.3333, 0.0672], ["C", 0.0, 0.6667, 0.0672], ["C", 0.0, 0.1667, 0.0672], ["Si", 0.1667, 0.5, 0.1078], ["Si", 0.3333, 0.8333, 0.1078], ["Si", 0.1667, 1.0, 0.1078], ["Si", 0.3333, 0.3333, 0.1078], ["Si", 0.5, 0.6667, 0.1078], ["Si", 0.5, 0.1667, 0.1078], ["Si", 0.6667, 0.5, 0.1078], ["Si", 0.8333, 0.8333, 0.1078], ["Si", 0.6667, 1.0, 0.1078], ["Si", 0.8333, 0.3333, 0.1078], ["Si", 0.0, 0.6667, 0.1078], ["Si", 0.0, 0.1667, 0.1078], ["C", 0.1667, 0.6667, 0.1213], ["C", 0.3333, 0.0, 0.1213], ["C", 0.1667, 0.1667, 0.1213], ["C", 0.3333, 0.5, 0.1213], ["C", 0.5, 0.8333, 0.1213], ["C", 0.5, 0.3333, 0.1213], ["C", 0.6667, 0.6667, 0.1213], ["C", 0.8333, 0.0, 0.1213], ["C", 0.6667, 0.1667, 0.1213], ["C", 0.8333, 0.5, 0.1213], ["C", 0.0, 0.8333, 0.1213], ["C", 0.0, 0.3333, 0.1213], ["Si", 0.1667, 0.6667, 0.1617], ["Si", 0.3333, 0.0, 0.1617], ["Si", 0.1667, 0.1667, 0.1617], ["Si", 0.3333, 0.5, 0.1617], ["Si", 0.5, 0.8333, 0.1617], ["Si", 0.5, 0.3333, 0.1617], ["Si", 0.6667, 0.6667, 0.1617], ["Si", 0.8333, 0.0, 0.1617], ["Si", 0.6667, 0.1667, 0.1617], ["Si", 0.8333, 0.5, 0.1617], ["Si", 0.0, 0.8333, 0.1617], ["Si", 0.0, 0.3333, 0.1617], ["C", 1.0, 0.5, 0.175], ["C", 0.1667, 0.8333, 0.175], ["C", 0.0, 0.0, 0.175], ["C", 0.1667, 0.3333, 0.175], ["C", 0.3333, 0.6667, 0.175], ["C", 0.3333, 0.1667, 0.175], ["C", 0.5, 0.5, 0.175], ["C", 0.6667, 0.8333, 0.175], ["C", 0.5, 1.0, 0.175], ["C", 0.6667, 0.3333, 0.175], ["C", 0.8333, 0.6667, 0.175], ["C", 0.8333, 0.1667, 0.175], ["Si", 1.0, 0.5, 0.2156], ["Si", 0.1667, 0.8333, 0.2156], ["Si", 0.0, 0.0, 0.2156], ["Si", 0.1667, 0.3333, 0.2156], ["Si", 0.3333, 0.6667, 0.2156], ["Si", 0.3333, 0.1667, 0.2156], ["Si", 0.5, 0.5, 0.2156], ["Si", 0.6667, 0.8333, 0.2156], ["Si", 0.5, 1.0, 0.2156], ["Si", 0.6667, 0.3333, 0.2156], ["Si", 0.8333, 0.6667, 0.2156], ["Si", 0.8333, 0.1667, 0.2156], ["C", 0.1667, 0.6667, 0.2291], ["C", 0.3333, 0.0, 0.2291], ["C", 0.1667, 0.1667, 0.2291], ["C", 0.3333, 0.5, 0.2291], ["C", 0.5, 0.8333, 0.2291], ["C", 0.5, 0.3333, 0.2291], ["C", 0.6667, 0.6667, 0.2291], ["C", 0.8333, 0.0, 0.2291], ["C", 0.6667, 0.1667, 0.2291], ["C", 0.8333, 0.5, 0.2291], ["C", 0.0, 0.8333, 0.2291], ["C", 0.0, 0.3333, 0.2291], ["H", 0.1667, 0.6667, 0.252], ["H", 0.3333, 0.0, 0.252], ["H", 0.1667, 0.1667, 0.252], ["H", 0.3333, 0.5, 0.252], ["H", 0.5, 0.8333, 0.252], ["H", 0.5, 0.3333, 0.252], ["H", 0.6667, 0.6667, 0.252], ["H", 0.8333, 0.0, 0.252], ["H", 0.6667, 0.1667, 0.252], ["H", 0.8333, 0.5, 0.252], ["H", 0.0, 0.8333, 0.252], ["H", 0.0, 0.3333, 0.252], ["Mg", 0.3425, 0.8838, 0.9465], ["Mg", 0.5311, 0.8161, 0.8541], ["O", 0.8743, 0.0216, 0.7313], ["O", 0.5904, 0.1422, 0.6764], ["O", 0.0153, 0.0372, 0.9666], ["N", 0.3944, 0.5197, 0.6858], ["O", 0.4402, 0.6135, 0.7417], ["O", 0.8708, 0.3032, 0.8486], ["Y", 0.6568, 0.1603, 0.9342], ["O", 0.8917, 0.0332, 0.8524], ["Mg", 0.0146, 0.4213, 0.8852], ["Mg", 0.3416, 0.3733, 0.9343], ["O", 0.6331, 0.9291, 0.8881], ["Mg", 0.9987, 0.6388, 0.9428], ["O", 0.9956, 0.8555, 0.7356], ["O", 0.353, 0.7734, 0.6779], ["Mg", 0.9217, 0.421, 0.7034], ["N", 0.3422, 0.6986, 0.9606], ["O", 0.6665, 0.3432, 0.6226], ["O", 0.0104, 0.001, 0.62], ["Y", 0.7162, 0.3576, 0.8334], ["Mg", 0.765, 0.1122, 0.8677], ["N", 0.1074, 0.8767, 0.8605], ["N", 0.2163, 0.2296, 0.8446], ["Y", 0.6845, 0.0789, 0.7223], ["O", 0.5716, 0.4341, 0.7267], ["O", 0.9942, 0.5836, 0.7308], ["Mg", 0.6577, 0.0329, 0.6486], ["O", 0.5164, 0.1486, 0.7334], ["O", 0.6892, 0.845, 0.9646], ["O", 0.29, 0.8393, 0.7365], ["Mg", 0.5736, 0.6072, 0.712], ["O", 0.1962, 0.2641, 0.739], ["O", 0.587, 0.9628, 0.7629], ["Y", 0.9328, 0.45, 0.7703], ["O", 0.1523, 0.4759, 0.85], ["Y", 0.3303, 0.3522, 0.651], ["Mg", 0.9246, 0.6982, 0.8763], ["O", 0.6384, 0.9923, 0.8269], ["N", 0.514, 0.5158, 0.6267], ["Y", 0.1121, 0.0608, 0.7082], ["Mg", 0.1657, 0.9911, 0.6432], ["O", 0.4997, 0.0075, 0.6224], ["O", 0.8799, 0.2829, 0.7332], ["O", 0.1085, 0.4026, 0.7842], ["O", 0.3303, 0.1644, 0.622], ["Mg", 0.7133, 0.1113, 0.7912], ["O", 0.3495, 0.8122, 0.8452], ["O", 0.0865, 0.5025, 0.6802], ["Mg", 0.0764, 0.0477, 0.8674], ["O", 0.158, 0.32, 0.6221], ["Y", 0.4998, 0.7054, 0.6546], ["N", 0.497, 0.5085, 0.9611], ["Mg", 0.9893, 0.1572, 0.6395], ["N", 0.1238, 0.8599, 0.6786], ["Y", 0.2152, 0.6262, 0.8158], ["Y", 0.3111, 0.4255, 0.8719], ["N", 0.4827, 0.3834, 0.9014], ["Mg", 0.4994, 0.1718, 0.6411], ["Mg", 0.0029, 0.2154, 0.7535], ["Mg", 0.4225, 0.185, 0.886], ["O", 0.8951, 0.1062, 0.7887], ["O", 0.177, 0.3358, 0.9655], ["Mg", 0.4605, 0.0083, 0.8287], ["O", 0.3991, 0.6272, 0.798], ["O", 0.7857, 0.4533, 0.6777], ["O", 0.8416, 0.2388, 0.9052], ["Mg", 0.6939, 0.5212, 0.6444], ["Y", 0.9279, 0.6939, 0.6995], ["N", 0.1771, 0.3983, 0.9105], ["Mg", 0.8664, 0.6965, 0.8068], ["Y", 0.2719, 0.6125, 0.7109], ["O", 0.8236, 0.166, 0.9646], ["O", 0.7064, 0.7521, 0.7905], ["Y", 0.3546, 0.9655, 0.6961], ["O", 0.3323, 0.6693, 0.6221], ["N", 0.0434, 0.6689, 0.7946], ["Mg", 0.5169, 0.6953, 0.9465], ["Mg", 0.4182, 0.9955, 0.7626], ["O", 0.9787, 0.0207, 0.9066], ["O", 0.1719, 0.8467, 0.6191], ["Mg", 0.3637, 0.3539, 0.7142], ["Mg", 0.6528, 0.4983, 0.9382], ["Mg", 0.7944, 0.8926, 0.8857], ["O", 0.5148, 0.623, 0.8534], ["O", 0.9977, 0.5112, 0.6208], ["Mg", 0.5769, 0.2931, 0.6995], ["O", 0.7659, 0.5813, 0.8422], ["N", 0.8367, 0.6477, 0.9623], ["Mg", 0.6281, 0.5603, 0.8765], ["O", 0.1548, 0.8306, 0.963], ["N", 0.7137, 0.3071, 0.7883], ["Mg", 0.8953, 0.9138, 0.7648], ["O", 0.457, 0.3863, 0.7921], ["Y", 0.1627, 0.6824, 0.6483], ["N", 0.8293, 0.1801, 0.6263], ["O", 0.6437, 0.9258, 0.6849], ["Mg", 0.5446, 0.5813, 0.8132], ["O", 0.682, 0.8528, 0.6239], ["O", 0.3368, 0.0241, 0.7989], ["O", 0.9804, 0.9076, 0.8018], ["Mg", 0.8502, 0.8452, 0.6422], ["Mg", 0.8062, 0.9163, 0.696], ["Mg", 0.8162, 0.9379, 0.816], ["Mg", 0.843, 0.3613, 0.6429], ["Mg", 0.5396, 0.7632, 0.7711], ["O", 0.6613, 0.3291, 0.9622], ["Mg", 0.3193, 0.448, 0.7717], ["Y", 0.2412, 0.8214, 0.8836], ["O", 0.9707, 0.033, 0.6721], ["Y", 0.9976, 0.197, 0.9323], ["Mg", 0.5665, 0.3311, 0.763], ["Y", 0.036, 0.2556, 0.8258], ["Y", 0.8735, 0.8446, 0.9411], ["Mg", 0.1852, 0.5111, 0.9455], ["O", 0.5008, 0.1893, 0.8475], ["O", 0.8425, 0.6807, 0.6223], ["N", 0.3385, 0.1898, 0.6851], ["O", 0.5115, 0.0148, 0.9666], ["Mg", 0.0992, 0.7654, 0.7545], ["O", 0.3981, 0.0138, 0.9107], ["O", 0.0415, 0.6227, 0.901], ["N", 0.7724, 0.7054, 0.9025], ["Mg", 0.3598, 0.2142, 0.8184], ["O", 0.7428, 0.7199, 0.6819], ["O", 0.0137, 0.4935, 0.9646], ["Mg", 0.1403, 0.892, 0.8167]]}, "structure_after_r2scan": {"lattice_angstrom": [[9.228, 5.328, 0.0], [-9.228, 5.328, 0.0], [0.0, 0.0, 46.72]], "sites_fractional": [["Si", 0.9981, 0.5001, 0.5855], ["Si", 0.1676, 0.8351, 0.5847], ["Si", 0.0016, 0.9991, 0.5848], ["Si", 0.1628, 0.3314, 0.5865], ["Si", 0.3317, 0.6648, 0.5866], ["Si", 0.3328, 0.1658, 0.5856], ["Si", 0.5015, 0.5024, 0.5894], ["Si", 0.6683, 0.8356, 0.5877], ["Si", 0.4978, 0.9981, 0.5867], ["Si", 0.6646, 0.3336, 0.5862], ["Si", 0.8347, 0.6678, 0.5868], ["Si", 0.8294, 0.1686, 0.5895], ["C", 0.1665, 0.6665, 0.5728], ["C", 0.3344, 0.0011, 0.5723], ["C", 0.167, 0.1671, 0.5727], ["C", 0.3327, 0.4984, 0.5742], ["C", 0.5002, 0.8324, 0.5739], ["C", 0.499, 0.3349, 0.5737], ["C", 0.6672, 0.6684, 0.5742], ["C", 0.8336, 0.0023, 0.5742], ["C", 0.6646, 0.1665, 0.5736], ["C", 0.8311, 0.5001, 0.573], ["C", 0.9992, 0.8322, 0.5722], ["C", 0.9975, 0.3325, 0.5735], ["Si", 0.1668, 0.6664, 0.5325], ["Si", 0.334, 0.0004, 0.5323], ["Si", 0.1668, 0.1669, 0.5324], ["Si", 0.3334, 0.4995, 0.5333], ["Si", 0.5003, 0.8331, 0.5331], ["Si", 0.4999, 0.3339, 0.533], ["Si", 0.6664, 0.6668, 0.5333], ["Si", 0.833, 0.0006, 0.5332], ["Si", 0.6666, 0.1667, 0.5331], ["Si", 0.8325, 0.4999, 0.5327], ["Si", 0.9993, 0.8327, 0.5322], ["Si", 0.9991, 0.3326, 0.533], ["C", 0.1667, 0.5, 0.5193], ["C", 0.3333, 0.8333, 0.5193], ["C", 0.1667, 1.0, 0.5193], ["C", 0.3333, 0.3333, 0.5193], ["C", 0.5, 0.6667, 0.5193], ["C", 0.5, 0.1667, 0.5193], ["C", 0.6667, 0.5, 0.5193], ["C", 0.8333, 0.8333, 0.5193], ["C", 0.6667, 1.0, 0.5193], ["C", 0.8333, 0.3333, 0.5193], ["C", 0.0, 0.6667, 0.5193], ["C", 0.0, 0.1667, 0.5193], ["Si", 0.1667, 0.5, 0.4788], ["Si", 0.3333, 0.8333, 0.4788], ["Si", 0.1667, 1.0, 0.4788], ["Si", 0.3333, 0.3333, 0.4788], ["Si", 0.5, 0.6667, 0.4788], ["Si", 0.5, 0.1667, 0.4788], ["Si", 0.6667, 0.5, 0.4788], ["Si", 0.8333, 0.8333, 0.4788], ["Si", 0.6667, 1.0, 0.4788], ["Si", 0.8333, 0.3333, 0.4788], ["Si", 0.0, 0.6667, 0.4788], ["Si", 0.0, 0.1667, 0.4788], ["C", 0.1667, 0.6667, 0.4653], ["C", 0.3333, 0.0, 0.4653], ["C", 0.1667, 0.1667, 0.4653], ["C", 0.3333, 0.5, 0.4653], ["C", 0.5, 0.8333, 0.4653], ["C", 0.5, 0.3333, 0.4653], ["C", 0.6667, 0.6667, 0.4653], ["C", 0.8333, 0.0, 0.4653], ["C", 0.6667, 0.1667, 0.4653], ["C", 0.8333, 0.5, 0.4653], ["C", 0.0, 0.8333, 0.4653], ["C", 0.0, 0.3333, 0.4653], ["Si", 0.1667, 0.6667, 0.4249], ["Si", 0.3333, 0.0, 0.4249], ["Si", 0.1667, 0.1667, 0.4249], ["Si", 0.3333, 0.5, 0.4249], ["Si", 0.5, 0.8333, 0.4249], ["Si", 0.5, 0.3333, 0.4249], ["Si", 0.6667, 0.6667, 0.4249], ["Si", 0.8333, 0.0, 0.4249], ["Si", 0.6667, 0.1667, 0.4249], ["Si", 0.8333, 0.5, 0.4249], ["Si", 0.0, 0.8333, 0.4249], ["Si", 0.0, 0.3333, 0.4249], ["C", 1.0, 0.5, 0.4115], ["C", 0.1667, 0.8333, 0.4115], ["C", 0.0, 0.0, 0.4115], ["C", 0.1667, 0.3333, 0.4115], ["C", 0.3333, 0.6667, 0.4115], ["C", 0.3333, 0.1667, 0.4115], ["C", 0.5, 0.5, 0.4115], ["C", 0.6667, 0.8333, 0.4115], ["C", 0.5, 1.0, 0.4115], ["C", 0.6667, 0.3333, 0.4115], ["C", 0.8333, 0.6667, 0.4115], ["C", 0.8333, 0.1667, 0.4115], ["Si", 1.0, 0.5, 0.371], ["Si", 0.1667, 0.8333, 0.371], ["Si", 0.0, 0.0, 0.371], ["Si", 0.1667, 0.3333, 0.371], ["Si", 0.3333, 0.6667, 0.371], ["Si", 0.3333, 0.1667, 0.371], ["Si", 0.5, 0.5, 0.371], ["Si", 0.6667, 0.8333, 0.371], ["Si", 0.5, 1.0, 0.371], ["Si", 0.6667, 0.3333, 0.371], ["Si", 0.8333, 0.6667, 0.371], ["Si", 0.8333, 0.1667, 0.371], ["C", 0.1667, 0.6667, 0.3575], ["C", 0.3333, 0.0, 0.3575], ["C", 0.1667, 0.1667, 0.3575], ["C", 0.3333, 0.5, 0.3575], ["C", 0.5, 0.8333, 0.3575], ["C", 0.5, 0.3333, 0.3575], ["C", 0.6667, 0.6667, 0.3575], ["C", 0.8333, 0.0, 0.3575], ["C", 0.6667, 0.1667, 0.3575], ["C", 0.8333, 0.5, 0.3575], ["C", 0.0, 0.8333, 0.3575], ["C", 0.0, 0.3333, 0.3575], ["H", 0.1667, 0.6667, 0.3346], ["H", 0.3333, 0.0, 0.3346], ["H", 0.1667, 0.1667, 0.3346], ["H", 0.3333, 0.5, 0.3346], ["H", 0.5, 0.8333, 0.3346], ["H", 0.5, 0.3333, 0.3346], ["H", 0.6667, 0.6667, 0.3346], ["H", 0.8333, 0.0, 0.3346], ["H", 0.6667, 0.1667, 0.3346], ["H", 0.8333, 0.5, 0.3346], ["H", 0.0, 0.8333, 0.3346], ["H", 0.0, 0.3333, 0.3346], ["Si", 0.0009, 0.4951, 0.9999], ["Si", 0.1576, 0.8281, 0.9986], ["Si", 0.0022, 0.004, 0.0007], ["Si", 0.1705, 0.3347, 0.0006], ["Si", 0.3338, 0.6728, 0.9969], ["Si", 0.3353, 0.1668, 0.0076], ["Si", 0.498, 0.5038, 0.9968], ["Si", 0.672, 0.8346, 0.9999], ["Si", 0.505, 0.0018, 0.001], ["Si", 0.6684, 0.3335, 0.9983], ["Si", 0.8315, 0.6584, 0.9987], ["Si", 0.8326, 0.1657, 0.0], ["C", 0.1657, 0.6671, 0.0127], ["C", 0.3312, 0.9961, 0.0125], ["C", 0.1694, 0.1679, 0.0145], ["C", 0.3337, 0.5041, 0.0126], ["C", 0.5029, 0.8342, 0.0129], ["C", 0.5021, 0.3359, 0.0122], ["C", 0.6669, 0.665, 0.0128], ["C", 0.835, 0.0016, 0.0138], ["C", 0.6679, 0.1689, 0.0136], ["C", 0.8338, 0.4951, 0.0134], ["C", 0.9975, 0.8333, 0.0128], ["C", 0.001, 0.3299, 0.0136], ["Si", 0.1663, 0.6664, 0.0532], ["Si", 0.3323, 0.9982, 0.0544], ["Si", 0.1666, 0.167, 0.055], ["Si", 0.3338, 0.5021, 0.053], ["Si", 0.5006, 0.8326, 0.0534], ["Si", 0.5012, 0.335, 0.0541], ["Si", 0.6663, 0.6663, 0.0531], ["Si", 0.833, 0.9996, 0.0539], ["Si", 0.6678, 0.1675, 0.0538], ["Si", 0.8334, 0.4987, 0.0535], ["Si", 0.9986, 0.8322, 0.0534], ["Si", 0.0001, 0.3331, 0.0538], ["C", 0.1667, 0.5, 0.0672], ["C", 0.3333, 0.8333, 0.0672], ["C", 0.1667, 1.0, 0.0672], ["C", 0.3333, 0.3333, 0.0672], ["C", 0.5, 0.6667, 0.0672], ["C", 0.5, 0.1667, 0.0672], ["C", 0.6667, 0.5, 0.0672], ["C", 0.8333, 0.8333, 0.0672], ["C", 0.6667, 1.0, 0.0672], ["C", 0.8333, 0.3333, 0.0672], ["C", 0.0, 0.6667, 0.0672], ["C", 0.0, 0.1667, 0.0672], ["Si", 0.1667, 0.5, 0.1078], ["Si", 0.3333, 0.8333, 0.1078], ["Si", 0.1667, 1.0, 0.1078], ["Si", 0.3333, 0.3333, 0.1078], ["Si", 0.5, 0.6667, 0.1078], ["Si", 0.5, 0.1667, 0.1078], ["Si", 0.6667, 0.5, 0.1078], ["Si", 0.8333, 0.8333, 0.1078], ["Si", 0.6667, 1.0, 0.1078], ["Si", 0.8333, 0.3333, 0.1078], ["Si", 0.0, 0.6667, 0.1078], ["Si", 0.0, 0.1667, 0.1078], ["C", 0.1667, 0.6667, 0.1213], ["C", 0.3333, 0.0, 0.1213], ["C", 0.1667, 0.1667, 0.1213], ["C", 0.3333, 0.5, 0.1213], ["C", 0.5, 0.8333, 0.1213], ["C", 0.5, 0.3333, 0.1213], ["C", 0.6667, 0.6667, 0.1213], ["C", 0.8333, 0.0, 0.1213], ["C", 0.6667, 0.1667, 0.1213], ["C", 0.8333, 0.5, 0.1213], ["C", 0.0, 0.8333, 0.1213], ["C", 0.0, 0.3333, 0.1213], ["Si", 0.1667, 0.6667, 0.1617], ["Si", 0.3333, 0.0, 0.1617], ["Si", 0.1667, 0.1667, 0.1617], ["Si", 0.3333, 0.5, 0.1617], ["Si", 0.5, 0.8333, 0.1617], ["Si", 0.5, 0.3333, 0.1617], ["Si", 0.6667, 0.6667, 0.1617], ["Si", 0.8333, 0.0, 0.1617], ["Si", 0.6667, 0.1667, 0.1617], ["Si", 0.8333, 0.5, 0.1617], ["Si", 0.0, 0.8333, 0.1617], ["Si", 0.0, 0.3333, 0.1617], ["C", 1.0, 0.5, 0.175], ["C", 0.1667, 0.8333, 0.175], ["C", 0.0, 0.0, 0.175], ["C", 0.1667, 0.3333, 0.175], ["C", 0.3333, 0.6667, 0.175], ["C", 0.3333, 0.1667, 0.175], ["C", 0.5, 0.5, 0.175], ["C", 0.6667, 0.8333, 0.175], ["C", 0.5, 1.0, 0.175], ["C", 0.6667, 0.3333, 0.175], ["C", 0.8333, 0.6667, 0.175], ["C", 0.8333, 0.1667, 0.175], ["Si", 1.0, 0.5, 0.2156], ["Si", 0.1667, 0.8333, 0.2156], ["Si", 0.0, 0.0, 0.2156], ["Si", 0.1667, 0.3333, 0.2156], ["Si", 0.3333, 0.6667, 0.2156], ["Si", 0.3333, 0.1667, 0.2156], ["Si", 0.5, 0.5, 0.2156], ["Si", 0.6667, 0.8333, 0.2156], ["Si", 0.5, 1.0, 0.2156], ["Si", 0.6667, 0.3333, 0.2156], ["Si", 0.8333, 0.6667, 0.2156], ["Si", 0.8333, 0.1667, 0.2156], ["C", 0.1667, 0.6667, 0.2291], ["C", 0.3333, 0.0, 0.2291], ["C", 0.1667, 0.1667, 0.2291], ["C", 0.3333, 0.5, 0.2291], ["C", 0.5, 0.8333, 0.2291], ["C", 0.5, 0.3333, 0.2291], ["C", 0.6667, 0.6667, 0.2291], ["C", 0.8333, 0.0, 0.2291], ["C", 0.6667, 0.1667, 0.2291], ["C", 0.8333, 0.5, 0.2291], ["C", 0.0, 0.8333, 0.2291], ["C", 0.0, 0.3333, 0.2291], ["H", 0.1667, 0.6667, 0.252], ["H", 0.3333, 0.0, 0.252], ["H", 0.1667, 0.1667, 0.252], ["H", 0.3333, 0.5, 0.252], ["H", 0.5, 0.8333, 0.252], ["H", 0.5, 0.3333, 0.252], ["H", 0.6667, 0.6667, 0.252], ["H", 0.8333, 0.0, 0.252], ["H", 0.6667, 0.1667, 0.252], ["H", 0.8333, 0.5, 0.252], ["H", 0.0, 0.8333, 0.252], ["H", 0.0, 0.3333, 0.252], ["Mg", 0.3378, 0.8745, 0.9463], ["Mg", 0.5089, 0.7795, 0.854], ["O", 0.8468, 0.9884, 0.7317], ["O", 0.5752, 0.1208, 0.677], ["O", 0.0128, 0.0275, 0.9663], ["N", 0.3761, 0.4985, 0.6852], ["O", 0.4161, 0.5829, 0.7413], ["O", 0.8433, 0.2607, 0.8476], ["Y", 0.6575, 0.1615, 0.9361], ["O", 0.868, 0.9961, 0.8523], ["Mg", 0.0009, 0.3958, 0.886], ["Mg", 0.3376, 0.3614, 0.9351], ["O", 0.6112, 0.8888, 0.888], ["Mg", 0.9942, 0.6287, 0.9438], ["O", 0.9733, 0.8266, 0.7352], ["O", 0.3372, 0.753, 0.6781], ["Mg", 0.8962, 0.3939, 0.7037], ["N", 0.3366, 0.6895, 0.96], ["O", 0.6627, 0.3368, 0.6223], ["O", 0.009, 0.9964, 0.6204], ["Y", 0.6923, 0.3215, 0.8339], ["Mg", 0.745, 0.0773, 0.8691], ["N", 0.0844, 0.8412, 0.8608], ["N", 0.1941, 0.1944, 0.8446], ["Y", 0.6613, 0.0491, 0.7221], ["O", 0.545, 0.4028, 0.7268], ["O", 0.9587, 0.5505, 0.7321], ["Mg", 0.651, 0.0172, 0.6478], ["O", 0.4882, 0.1157, 0.7334], ["O", 0.6855, 0.8394, 0.9644], ["O", 0.2621, 0.8061, 0.7361], ["Mg", 0.5536, 0.5783, 0.712], ["O", 0.1719, 0.2353, 0.7383], ["O", 0.561, 0.929, 0.7625], ["Y", 0.9068, 0.4159, 0.7707], ["O", 0.1279, 0.4381, 0.85], ["Y", 0.3232, 0.3387, 0.6496], ["Mg", 0.905, 0.6642, 0.8774], ["O", 0.6118, 0.9507, 0.826], ["N", 0.5076, 0.5079, 0.6264], ["Y", 0.0902, 0.0323, 0.7076], ["Mg", 0.167, 0.9876, 0.6436], ["O", 0.4955, 0.9983, 0.6219], ["O", 0.8563, 0.2522, 0.7326], ["O", 0.0821, 0.3672, 0.784], ["O", 0.3311, 0.1592, 0.6215], ["Mg", 0.6875, 0.0749, 0.7913], ["O", 0.3263, 0.7752, 0.8455], ["O", 0.0606, 0.4919, 0.6802], ["Mg", 0.0546, 0.0131, 0.8673], ["O", 0.1512, 0.3126, 0.6219], ["Y", 0.4892, 0.6902, 0.6543], ["N", 0.4938, 0.5039, 0.9608], ["Mg", 0.982, 0.148, 0.6397], ["N", 0.1068, 0.842, 0.6783], ["Y", 0.1883, 0.59, 0.8162], ["Y", 0.2922, 0.3916, 0.8718], ["N", 0.4639, 0.3544, 0.9011], ["Mg", 0.4987, 0.1614, 0.6407], ["Mg", 0.9771, 0.183, 0.7533], ["Mg", 0.4035, 0.1551, 0.8863], ["O", 0.8698, 0.071, 0.7886], ["O", 0.1726, 0.3259, 0.9657], ["Mg", 0.4361, 0.9704, 0.8288], ["O", 0.3704, 0.5917, 0.7975], ["O", 0.7648, 0.432, 0.6776], ["O", 0.8289, 0.2123, 0.905], ["Mg", 0.6862, 0.5135, 0.6443], ["Y", 0.9128, 0.6681, 0.6986], ["N", 0.167, 0.3814, 0.9105], ["Mg", 0.841, 0.6615, 0.808], ["Y", 0.2523, 0.589, 0.71], ["O", 0.8223, 0.1627, 0.9649], ["O", 0.6786, 0.7145, 0.791], ["Y", 0.3365, 0.9428, 0.6963], ["O", 0.3269, 0.6631, 0.6218], ["N", 0.0174, 0.6342, 0.7952], ["Mg", 0.5134, 0.6905, 0.9458], ["Mg", 0.392, 0.9594, 0.7625], ["O", 0.9619, 0.9995, 0.9062], ["O", 0.1713, 0.8431, 0.6192], ["Mg", 0.3392, 0.3272, 0.7132], ["Mg", 0.6531, 0.4972, 0.9386], ["Mg", 0.7759, 0.8594, 0.886], ["O", 0.494, 0.5872, 0.8528], ["O", 0.9915, 0.5038, 0.6203], ["Mg", 0.5545, 0.2676, 0.6995], ["O", 0.7491, 0.546, 0.844], ["N", 0.8345, 0.641, 0.963], ["Mg", 0.6099, 0.5319, 0.8772], ["O", 0.1513, 0.8244, 0.963], ["N", 0.6863, 0.2716, 0.7882], ["Mg", 0.8718, 0.8816, 0.7648], ["O", 0.4279, 0.3494, 0.7917], ["Y", 0.1536, 0.6724, 0.6473], ["N", 0.8227, 0.172, 0.6263], ["O", 0.6263, 0.9025, 0.6842], ["Mg", 0.5135, 0.5438, 0.8124], ["O", 0.6759, 0.8439, 0.624], ["O", 0.3112, 0.9851, 0.7989], ["O", 0.9537, 0.8713, 0.8019], ["Mg", 0.8472, 0.8383, 0.6419], ["Mg", 0.7853, 0.8886, 0.696], ["Mg", 0.788, 0.9021, 0.8161], ["Mg", 0.8395, 0.355, 0.6428], ["Mg", 0.5141, 0.7297, 0.7712], ["O", 0.6595, 0.3277, 0.9629], ["Mg", 0.292, 0.4136, 0.7709], ["Y", 0.2231, 0.7918, 0.884], ["O", 0.9488, 0.0158, 0.6725], ["Y", 0.9907, 0.1799, 0.9329], ["Mg", 0.5383, 0.2958, 0.7628], ["Y", 0.0125, 0.2188, 0.8259], ["Y", 0.8674, 0.8328, 0.9418], ["Mg", 0.1788, 0.4985, 0.9457], ["O", 0.4762, 0.1522, 0.8473], ["O", 0.838, 0.6729, 0.6224], ["N", 0.3157, 0.164, 0.6836], ["O", 0.5048, 0.0108, 0.9663], ["Mg", 0.0717, 0.7325, 0.7549], ["O", 0.3773, 0.9858, 0.9095], ["O", 0.0241, 0.5949, 0.902], ["N", 0.7566, 0.6762, 0.904], ["Mg", 0.3367, 0.1773, 0.8184], ["O", 0.7254, 0.694, 0.6817], ["O", 0.0101, 0.4852, 0.9651], ["Mg", 0.1143, 0.8568, 0.8171]]}, "definitions": "The barrier for holes is the channel's valence edge less the insulator's, and that for electrons is the insulator's conduction edge less the channel's. By our own rule, the glass's valence edge passes over one filled level for every 20 anions, which in oxides usually puts it 0.2 to 0.7 eV under the highest, and with nitrogen can put it further. Its conduction edge passes over up to as many empty levels that are spread over fewer than ten atoms.", "run_times": ["r²SCAN and HSE06 on the channel's crystal (8 atoms): 8 s on 16 vCPUs (Intel Xeon).", "melt, quench and vibrations of the glass with PET-MAD, 6 runs (123 atoms): 876 to 2,279 s each on 4 vCPUs (AMD EPYC, Intel Xeon).", "r²SCAN relaxation of the glass in the DFT code, 6 runs (123 atoms): 94 to 448 s each on 16 vCPUs (AMD EPYC, Intel Xeon).", "levels of the glass in the DFT code, once with HSE06 and twice with dielectric-dependent PBE0, 6 runs (123 atoms): 321 to 802 s each on 16 vCPUs (AMD EPYC, Intel Xeon).", "melt and quench of the insulator on the channel with PET-MAD, 10 runs (295 atoms): 813 to 1,459 s each on 16 vCPUs (AMD EPYC, Intel Xeon).", "r²SCAN relaxation of the stack in the DFT code, 10 runs (391 atoms): 237 to 589 s each on 16 vCPUs (AMD EPYC, Intel Xeon)."]}